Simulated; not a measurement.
{"formula": "RbTi2SbO6", "space_group": "C2/c", "property": "electric field gradients and quadrupole couplings", "method": {"name": "r²SCAN", "program": "dft", "known_error": "In our tests on 74 crystals, 83 quadrupole couplings of various elements lay typically 10% from the measured ones, and within 25% four times in five, though small ones can be far off."}, "notes": ["The gradients are for atoms at rest. Vzz is the tensor's principal value of largest size. A coupling is the size of eQVzz/h, for the isotope's tabulated quadrupole moment Q (Stone, IAEA, INDC(NDS)-0833, 2021). A site's number counts its element's sites in the structure's order.", "Spin–orbit coupling is left out, which can move the gradients at and beside Sb. In our tests it moved some heavy elements' by next to nothing, and Bi's in Bi₂Se₃ by over half.", "The remaining notes are on the crystal's structure and ground state.", "In a wide-gap oxide of Ti, V, Nb, Ta, Mo or W, the gap in r²SCAN is typically 0 to 15% below the measured edge of absorption, by our tests."], "structure": {"cell": {"a": 11.383, "b": 10.313, "c": 6.174, "beta": 107.46}, "sites": [["Rb", "4e", 0, 0.0974, 0.25], ["Ti", "8f", 0.2402, 0.4021, 0.2182], ["Sb", "4e", 0, 0.6843, 0.25], ["O", "8f", 0.1108, 0.182, 0.6911], ["O", "8f", 0.1142, 0.2989, 0.1037], ["O", "8f", 0.2397, 0.4889, 0.4834]], "relaxed_in": "r²SCAN", "starting_structure": "a calculated one from the Alexandria database"}, "values": {"sites": {"Rb": {"Vzz_1e21_V_per_m2": 4.16, "asymmetry": 0.16, "isotope": "87Rb", "quadrupole_coupling_size_MHz": 13.4, "highest_NQR_line_MHz": 6.74}, "Ti": {"Vzz_1e21_V_per_m2": -4.13, "asymmetry": 0.32, "isotope": "49Ti", "quadrupole_coupling_size_MHz": 24.7, "highest_NQR_line_MHz": 5.23}, "Sb": {"Vzz_1e21_V_per_m2": -33.6, "asymmetry": 0.16, "Vzz_axis": "along b", "isotope": "121Sb", "quadrupole_coupling_size_MHz": 441, "highest_NQR_line_MHz": 132}, "O1": {"Vzz_1e21_V_per_m2": 7.28, "asymmetry": 0.16, "isotope": "17O", "quadrupole_coupling_size_MHz": 4.51, "highest_NQR_line_MHz": 1.35}, "O2": {"Vzz_1e21_V_per_m2": 4.04, "asymmetry": 0.15, "isotope": "17O", "quadrupole_coupling_size_MHz": 2.5, "highest_NQR_line_MHz": 0.746}, "O3": {"Vzz_1e21_V_per_m2": 1.85, "asymmetry": 0.42, "isotope": "17O", "quadrupole_coupling_size_MHz": 1.15, "highest_NQR_line_MHz": 0.333}}}, "ground_state": {"method": "r²SCAN", "program": "dft", "energy_above_hull_meV_per_atom": 83, "magnetic_order": "none"}, "notes_on_the_results": {"notes": ["By Löwdin's projections, Sb's p orbital along the axis of Vzz holds 0.83 electrons, and the two across it 0.51 each on average. These counts move charge from anions to cations, so they compare only between sites with like neighbours, and to about 0.03 electron. In our tests such counts followed large changes of a gradient, but not always those of about 10%."]}, "run_times": {"this_property": ["r²SCAN single point with electric field gradients (20 atoms, 120 k-points): 5 s on 16 vCPUs (AMD EPYC).", "r²SCAN single point (20 atoms, 120 k-points): 8 s on 16 vCPUs (AMD EPYC).", "Together these used 3.5 vCPU-minutes."]}}